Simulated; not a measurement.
{"formula": "Hf2ZrNi4P4", "space_group": "Pm", "property": "plasma frequency and Fermi velocity", "method": {"name": "r²SCAN", "program": "The DFT code and BoltzTraP2 26.3.1", "known_error": "In our tests on 28 metals, its plasma frequencies missed the measured ones by 13% in the median and were mostly too high, most of all in the magnets Fe and FeSn, at 1.7 and 2.6 times the measured."}, "notes": ["BoltzTraP2 interpolated the bands from 2548 irreducible k-points. The sums over the Fermi surface are at 300 K, without spin–orbit coupling. The plasma frequency is Drude's, unscreened. All electrons are taken to have one mean free path λ, which isn't calculated. Correlations that make electrons heavier are left out."], "caution": "Some of these results are doubtful; see the notes after them.", "values": {"plasma_frequency_eV": 1.14, "rms_fermi_velocity_1e5_m_per_s": 2.05, "resistivity_times_mean_free_path_1e-16_ohm_m2": 89.7, "lowest_plasma_frequency_eV": 0.94, "highest_plasma_frequency_eV": 1.29, "resistivity_times_mean_free_path_along_best_axis_1e-16_ohm_m2": 76.0, "resistivity_times_mean_free_path_along_worst_axis_1e-16_ohm_m2": 127}, "structure": {"cell": {"a": 6.226, "b": 3.678, "c": 6.974, "beta": 91.1}, "sites": [["Hf", "1a", 0, 0, 0], ["Hf", "1a", 0.4933, 0, 0.8474], ["Zr", "1b", 0.537, 0.5, 0.4762], ["Ni", "1a", 0.3847, 0, 0.2236], ["Ni", "1a", 0.8796, 0, 0.6065], ["Ni", "1b", 0.1599, 0.5, 0.7194], ["Ni", "1b", 0.6641, 0.5, 0.1042], ["P", "1a", 0.2393, 0, 0.5355], ["P", "1a", 0.7675, 0, 0.2903], ["P", "1b", 0.2881, 0.5, 0.053], ["P", "1b", 0.7927, 0.5, 0.7884]], "relaxed_in": "r²SCAN", "starting_structure": "a calculated one from the Open Quantum Materials Database"}, "ground_state": {"method": "r²SCAN", "program": "dft", "energy_above_hull_meV_per_atom": 82, "magnetic_order": "none"}, "notes_on_the_results": {"notes": ["The plasma frequency is 1.29 eV at 9° from [10−1], 1.16 along b and 0.94 at 2° from [101], with a root mean square of 1.14. On their own k-mesh, these sums have 0.17 states per eV and atom at the Fermi level.", "The resistivity times λ is 76.0 × 10⁻¹⁶ Ω m² along b, 80.5 at 7° from [10−1] and 127 along [101], with a harmonic mean of 89.7.", "In this method it has few carriers, whose number rests on a slight overlap of the bands, so these figures are only rough."]}, "run_times": {"this_property": ["r²SCAN single point with band energies, 8 runs (11 atoms, 294 k-points): from 17 s (bands at 130 k-points) to 49 s (bands at 1,274 k-points) on 16 vCPUs, summing to 4.6 min.", "BoltzTraP2, band interpolation and Boltzmann transport, 4 runs (11 atoms, 5 bands): from 3 s (130 irreducible k-points) to 27 s (2,548 irreducible k-points) on 4 vCPUs (Intel Xeon), summing to 37 s.", "Together these used 76 vCPU-minutes."]}}